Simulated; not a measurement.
{"formula": "CsOH·3H2O", "space_group": "P2_1/c", "property": "point defect", "of": {"defect": "Cs vacancy"}, "method": {"name": "r²SCAN+rVV10 supercell at one k-point, searched from several starting structures in PBEsol, corrected for its size, and set against HSE06's band edges", "program": "VASP 6.6.1, with our DFT code for the band edges and the permittivity, and pydefect 0.10.1 for the correction", "known_error": "This sort of defect wasn't checked systematically, but donors' levels deeper than 0.1 eV were 0.4 eV from measured ones on average, and anion vacancies' 0.6 eV, and localised holes were up to 0.8 eV too deep; formation energies were 0.5 eV off for Schottky and Frenkel pairs, nearly all in halides, and a like calculation of neutral oxygen vacancies was 0.8 eV off."}, "notes": ["Charges from +1 to −1 were calculated, in a supercell of 96 atoms whose images lie 10.4 Å apart. There, at one mean-value k-point, away from Γ, VASP relaxed five defect structures with PBEsol, and then, with r²SCAN+rVV10, the best at each charge that the defect held. A relaxation stops, often at its first step in the second functional, once it is predicted to gain under 4 meV more in the first or 8 meV in the second, and that gain is counted. One that runs out of steps may have up to 50 meV left. The size correction (after Kumagai and Oba) uses a static permittivity of 6.7 to 7.7 by axis.", "The remaining notes are on the crystal's structure and ground state.", "The gap in r²SCAN+rVV10 is typically 20 to 30% too narrow, by our tests."], "caution": "Some of these results are doubtful; see the notes after them.", "structure": {"cell": {"a": 8.597, "b": 5.923, "c": 12.125, "beta": 127.78}, "sites": [["Cs", "4e", 0.1822, 0.1578, 0.2428], ["O", "4e", 0.002, 0.7067, 0.0973], ["O", "4e", 0.2696, 0.6281, 0.4361], ["O", "4e", 0.3042, 0.5345, 0.111], ["O", "4e", 0.4957, 0.1831, 0.1369], ["H", "4e", 0.1129, 0.1207, 0.4807], ["H", "4e", 0.1152, 0.6448, 0.1048], ["H", "4e", 0.3013, 0.6491, 0.0518], ["H", "4e", 0.3419, 0.5129, 0.5102], ["H", "4e", 0.3532, 0.6577, 0.4073], ["H", "4e", 0.4294, 0.6295, 0.263], ["H", "4e", 0.4235, 0.1724, 0.6268]], "relaxed_in": "r²SCAN+rVV10", "starting_structure": "a measured one from the Crystallography Open Database"}, "values": {"host_band_gap_eV": 6.51, "stable_charges": [0, -1], "further_charges_may_be_stable": true, "transition_levels": [{"charges": "0/-1", "above_valence_band_eV": 2.39, "below_conduction_band_eV": 4.12, "kind": "hole localised at the defect"}], "formation_energy_with_fermi_level_at_valence_band_top_eV": {"0": 1.64, "-1": 4.04}, "formation_energy_with_fermi_level_in_mid_gap_eV": 0.78, "growth_for_these_energies": {"favours_the_defect": "most", "chemical_potentials_from_elements_at_0_K_eV": {"Cs": -2.92}, "in_equilibrium_with": ["O₂ gas at 1000 K and 1 bar", "solid H₂O from the Materials Project"]}, "opposite_growth": {"chemical_potentials_from_elements_at_0_K_eV": {"Cs": -2.23}, "in_equilibrium_with": ["H₂ gas at 1000 K and 1 bar", "solid CsOH·2H₂O from the Materials Project"], "adds_to_formation_energy_eV": 0.69}, "unpaired_electrons": {"0": 1, "-1": 0}, "capture_of_a_carrier": {"charge_before": 0, "captures": "electron", "zero_phonon_line_eV": 4.12, "relaxation_energy_eV": 2.32, "mean_phonon_energy_meV": 122, "huang_rhys_factor": null, "classical_barrier_to_nonradiative_capture_eV": 0.35, "emission_peak_if_radiative_eV": 1.8, "emission_width_at_300_K_eV": 1.26}}, "ground_state": {"method": "r²SCAN+rVV10", "program": "our DFT code", "energy_above_hull_meV_per_atom": 0, "magnetic_order": "none"}, "notes_on_the_results": {"notes": ["Aligned by the mean electrostatic potential, HSE06's valence-band top lies 0.78 eV below r²SCAN+rVV10's, and its conduction-band bottom 0.38 eV above r²SCAN+rVV10's, whose gap is 5.35 eV with the supercell's settings. Unless it is said below, a deep level stays put while those edges move, so its depth changes by that edge's shift.", "At the level (0/−1) the hole is localised on a single O (one with 2 Cs and 2 H neighbours). Its energy is taken from the orbital that it empties, in the distorted cell with that orbital filled, since r²SCAN would spread it out, and moves with the valence-band top from r²SCAN to HSE06. It isn't known whether the defect can turn positive, since no starting structure put a second hole into the first one's distortion.", "At a charge of −1, its 11 nearest O (at first 3.05 to 3.71 Å away) move by up to 0.3 Å outwards, and its 18 nearest H (at first 3.14 to 3.71 Å away) move by under 0.05 Å on average. At a charge of 0 the defect has the localised hole. 92% of its orbital is on one O. The O's 2 bonds to H, of 0.99 Å, lengthen by between 0.00 and 0.79 Å, and its 2 bonds to Cs, of 3.37 to 3.50 Å, lengthen by between 0.17 and 0.35 Å. The O moves 0.35 Å relative to those neighbours. A bond breaks between one H and one O, which part from 0.99 to 1.79 Å.", "At a charge of 0 the defect can capture an electron from the conduction-band bottom, which frees 4.12 eV. The atoms then move, by 5.8 amu^½ Å in mass-weighted distance, and give 2.32 eV to phonons, so the emission peaks at 1.80 eV. Of that relaxation, 0.60 eV is the correction for the cell's size, mostly for the ions' polarisation beyond it. The motion and its forces are only those within the cell. By the forces that set off that motion, the phonons' mean energy is 122 meV, and so the Huang–Rhys factor is 19. That makes the band 1.25 eV wide at half its height in the cold, and 1.26 eV at 300 K. The two states' parabolas cross 0.35 eV up, which is the classical barrier to capture without light. Any error in HSE06's gap passes into these energies. Stiff modes rule the phonons' mean energy, and far softer ones the atoms' motion, so that Huang–Rhys factor can't be trusted. In our tests in GaN, this method's emission peaks were 0.15 to 0.9 eV too low.", "By this method a hole also traps itself in the perfect crystal, by 1.72 eV, so no more than the rest of its depth binds it to the defect.", "H₂ and O₂ are taken as no richer than at 1000 K and 1 bar, and all else is at 0 K. With the Fermi level less than 2.47 eV below the conduction-band bottom its energy is below zero, so it would form until it had pushed the Fermi level back.", "HSE06 often makes so wide a gap too narrow, by a few tenths of an eV or, in the widest, by over 2 eV, so levels may lie further from one edge or both than is given, and one just inside the true gap may be missed. The edges' error also passes into the formation energies of charged states, and of those with a shallow or localised carrier.", "The remaining notes are on the crystal's structure and ground state.", "Its volume ends 6% smaller than in the measured structure from which it began. The calculation leaves out thermal and zero-point expansion."]}, "run_times": {"this_property": ["Our DFT code, r²SCAN single point, 2 runs (48 atoms): 7 s (24 k-points) and 13 s (80 k-points) on 16 vCPUs (AMD EPYC).", "Our DFT code, r²SCAN single point with band energies, 2 runs (48 atoms, 24 k-points): 8 s (bands at 21 k-points) and 16 s (bands at 72 k-points) on 16 vCPUs (AMD EPYC).", "Our DFT code, HSE06 single point with band energies (48 atoms, 12 k-points, bands at 2 k-points): 1.9 min on 16 vCPUs (AMD EPYC).", "Our DFT code, r²SCAN single point with band energies (48 atoms, 48 k-points, bands at 4 k-points): 9 s on 16 vCPUs (AMD EPYC).", "Our DFT code, r²SCAN DFPT Γ-point phonons, permittivity and Born charges with their ground state (48 atoms, 24 k-points, further k-points of its own for the field's response): 74 s on 16 vCPUs (AMD EPYC).", "pydefect, finite-size charge corrections, 13 runs: 2 to 3 s each on 4 vCPUs (AMD EPYC), summing to 34 s.", "Its runs, timed or not, include those on the perfect crystal, and any on an element, but not those behind its hull of competing phases."]}}